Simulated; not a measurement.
{"formula": "Y2Zn16Al", "space_group": "R3m", "property": "electric field gradients and quadrupole couplings", "method": {"name": "r²SCAN", "program": "dft", "known_error": "In our tests on 74 crystals, 83 quadrupole couplings of various elements lay typically 10% from the measured ones, and within 25% four times in five, though small ones can be far off."}, "notes": ["The gradients are for atoms at rest. Vzz is the tensor's principal value of largest size. A coupling is the size of eQVzz/h, for the isotope's tabulated quadrupole moment Q (Stone, IAEA, INDC(NDS)-0833, 2021). A site's number counts its element's sites in the structure's order."], "caution": "Some of these results are doubtful; see the notes after them.", "values": {"sites": {"Y1": {"Vzz_1e21_V_per_m2": 0.2, "asymmetry": 0.0}, "Y2": {"Vzz_1e21_V_per_m2": -0.15, "asymmetry": 0.0}, "Zn1": {"Vzz_1e21_V_per_m2": -3.13, "asymmetry": 0.0, "isotope": "67Zn", "quadrupole_coupling_size_MHz": 9.23, "highest_NQR_line_MHz": 2.77}, "Zn2": {"Vzz_1e21_V_per_m2": 1.36, "asymmetry": 0.01, "isotope": "67Zn", "quadrupole_coupling_size_MHz": 4.03, "highest_NQR_line_MHz": 1.21}, "Zn3": {"Vzz_1e21_V_per_m2": -1.18, "asymmetry": 0.19, "isotope": "67Zn", "quadrupole_coupling_size_MHz": 3.5, "highest_NQR_line_MHz": 1.04}, "Zn4": {"Vzz_1e21_V_per_m2": 1.27, "asymmetry": 0.3, "isotope": "67Zn", "quadrupole_coupling_size_MHz": 3.74, "highest_NQR_line_MHz": 1.1}, "Zn5": {"Vzz_1e21_V_per_m2": -3.12, "asymmetry": 0.84, "isotope": "67Zn", "quadrupole_coupling_size_MHz": 9.2, "highest_NQR_line_MHz": 2.5}, "Al": {"Vzz_1e21_V_per_m2": -2.16, "asymmetry": 0.0, "Vzz_axis": "along c (towards a neighbouring Zn)", "isotope": "27Al", "quadrupole_coupling_size_MHz": 7.67, "highest_NQR_line_MHz": 2.3}}}, "structure": {"cell": {"a": 8.877, "c": 12.961}, "sites": [["Y", "3a", 0, 0, 0], ["Y", "3a", 0, 0, 0.329], ["Zn", "3a", 0, 0, 0.5631], ["Zn", "9b", 0.1621, 0.8379, 0.1515], ["Zn", "9b", 0.1654, 0.8346, 0.4978], ["Zn", "9b", 0.1711, 0.8289, 0.8446], ["Zn", "18c", 0.0362, 0.3695, 0.331], ["Al", "3a", 0, 0, 0.7613]], "relaxed_in": "r²SCAN", "starting_structure": "a calculated one from the Alexandria database"}, "ground_state": {"method": "r²SCAN", "program": "dft", "energy_above_hull_meV_per_atom": 0, "magnetic_order": "none"}, "notes_on_the_results": {"notes": ["By Löwdin's projections, Al's p orbital along the axis of Vzz holds 1.23 electrons, and the two across it 1.16 each on average. These counts move charge from anions to cations, so they compare only between sites with like neighbours, and to about 0.03 electron. In our tests an imbalance of under 0.2 electron followed the gradient poorly.", "At Y1, Y2, Zn1, Zn2, Zn3, Zn4 and Zn5, a coarser mesh of k-points may change the gradient by up to a quarter, or by 0.04 × 10²¹ V/m² where it is small.", "Where the asymmetry is near 1, Vzz's sign and axis say little."]}, "run_times": {"this_property": ["r²SCAN single point with electric field gradients, 2 runs (19 atoms): 26 s (400 k-points) and 40 s (686 k-points) on 16 vCPUs (AMD EPYC).", "r²SCAN single point (19 atoms, 400 k-points): 23 s on 16 vCPUs (AMD EPYC).", "Together these used 24 vCPU-minutes."]}}